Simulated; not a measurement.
{"formula": "La2Mg4PdPt", "space_group": "Amm2", "property": "orbital make-up of the electronic states", "method": {"name": "r²SCAN, with Löwdin's projections of the states", "program": "our DFT code", "known_error": "In our tests on 61 crystals, our DFT code and VASP agreed within 0.05 eV on a centre and 1 point on a share nine times in ten, but another choice of orbitals often changes a share by 10 to 60% of itself, and typically moves a centre by 0.1 eV, or by 0.3 for an early metal's d and 0.7 for a metal's p."}, "notes": ["Our DFT code projects the states on free atoms' orbitals, made orthogonal by Löwdin's method, and our own script averages over energy, so counts and shares are approximate.", "A shell's centre is the mean energy of the middle 80% of its filled states, over all its element's atoms, and its marks are the means around their 10% and 90% points. Its count includes its share of the bonds, so a formally empty shell has one too.", "Energies are from the Fermi level, and states are counted down to −12 eV, or −17 for La 5d. A shell may have gaps between its marks, so its centre is a mean and needn't be a level. Weight in a distant band can pull a mark far out, and the centre too.", "Densities of states are of both spins, and are converged to about 5%, except beside narrow peaks and in dips. Those at the Fermi level are averaged over about 0.1 eV, so beside a steep edge they take in its tail.", "The d shell of La is wide enough to take in part of the neighbours' states, so its weight in the filled states and at the Fermi level can be too high.", "The f shell of La is empty in the free atom, so its count is mixed in from other states, and its weight in the filled states and at the Fermi level depends much on the projection.", "These states are calculated without spin–orbit coupling, which would split Pt 5d."], "caution": "Some of these results are doubtful; see the notes after them.", "structure": {"cell": {"a": 8.344, "b": 4.327, "c": 10.465}, "sites": [["La", "2a", 0, 0, 0], ["La", "2b", 0.5, 0, 0.12], ["Mg", "4c", 0.1969, 0, 0.7142], ["Mg", "4c", 0.3061, 0, 0.4033], ["Pd", "2a", 0, 0, 0.2819], ["Pt", "2b", 0.5, 0, 0.834]], "relaxed_in": "r²SCAN", "starting_structure": "a calculated one from the Open Quantum Materials Database"}, "values": {"filled_shells": {"La 5d": {"electrons_per_atom": 2.6, "centre_eV": -1.92, "lower_mark_eV": -4.2, "upper_mark_eV": -0.3}, "La 4f": {"electrons_per_atom": 0.2, "centre_eV": -1.63, "lower_mark_eV": -3.7, "upper_mark_eV": -0.2}, "Pd 4d": {"electrons_per_atom": 9.5, "centre_eV": -3.37, "lower_mark_eV": -3.9, "upper_mark_eV": -2.7}, "Pt 5d": {"electrons_per_atom": 9.2, "centre_eV": -3.47, "lower_mark_eV": -4.1, "upper_mark_eV": -2.6}}, "states_at_the_fermi_level_per_eV_per_atom": 0.52, "mean_states_per_eV_per_atom_in_ranges_from_the_fermi_level": {"−1.5 to 0 eV": 0.51, "−0.3 to 0 eV": 0.55, "0 to 0.3 eV": 0.5, "0 to 1.5 eV": 0.63}, "shares_at_the_fermi_level_percent": {"La 5d": 49, "La 4f": 5, "Pt 5d": 3, "Pd 4d": 2, "the rest": 40}, "states_at_the_fermi_level_per_eV_per_atom_of_its_element": {"La 5d": 1.03, "La 4f": 0.11, "Pd 4d": 0.098, "Pt 5d": 0.13}}, "ground_state": {"method": "r²SCAN", "program": "our DFT code", "energy_above_hull_meV_per_atom": 1, "magnetic_order": "none"}, "notes_on_the_results": {"notes": ["Within 1.5 eV of the Fermi level the density of states, per eV and atom and averaged over about 0.1 eV, is highest (1.19) at the upper end of that range. Within 1.5 eV of the Fermi level it is lowest (0.34) at the lower end of that range.", "The rest of the states lies in shells that aren't named, such as most elements' outer s, or in no orbital, as between the atoms. At the Fermi level it is so large that the named shells are a poor description. Most metals' empty p shells aren't projected on, so their neighbours' counts and shares take in part of that weight."]}, "run_times": {"this_property": ["Our DFT code, r²SCAN single point with density of states (8 atoms, 405 k-points, 2,312-point k-mesh for the density of states): 1.7 min on 16 vCPUs (AMD EPYC)."]}}